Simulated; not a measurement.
{"formula": "CrN", "space_group": "Pmmn", "property": "relaxed structure and ground state", "method": {"name": "vdW-DF2", "program": "VASP 6.6.1", "in_general": "The crystal is relaxed with density functional theory in VASP, a plane-wave PAW code, using vdW-DF2, a nonlocal van der Waals functional, with spin. DFT starts from a learned potential's guess (PET-MAD or PET-OMat) where that lies near the starting structure, and from the starting structure too where the guess goes far. A few collinear magnetic orders are tried wherever a moment survives, and the relaxation keeps the starting symmetry unless such an order lowers it. All this is at 0 K, for perfectly ordered crystals, without zero-point energy, spin–orbit coupling or a Hubbard U. VASP gives the energies, forces and stresses, and our own optimiser moves the atoms and the cell, with the stress corrected for the finite cutoff.", "caveats": ["This functional's exchange is a GGA's, which makes a magnetic insulator's gap far too narrow, or closes it. In our test rev-vdW-DF2 gave NiCl₂ 1.0 eV, where HSE06 gave 4.2."]}, "notes": ["This functional's exchange is a GGA's, which makes a magnetic insulator's gap far too narrow, or closes it. In our test rev-vdW-DF2 gave NiCl₂ 1.0 eV, where HSE06 gave 4.2."], "values": {"volume_Å3_per_atom": 9.45, "density_g_per_cm3": 5.8, "formation_energy_eV_per_atom": -0.508, "band_gap_eV": 0.0, "magnetic_order": "antiferromagnetic", "net_spin_moment_μB_per_formula_unit": 0.0, "largest_atomic_spin_moment_μB": 2.2}, "structure": {"origin_choice": 2, "cell": {"a": 3.049, "b": 4.215, "c": 2.94}, "sites": [["Cr", "2a", 0.25, 0.25, 0.2143], ["N", "2b", 0.25, 0.75, 0.2741]], "relaxed_in": "vdW-DF2", "starting_structure": "a measured one from the Crystallography Open Database", "before_relaxation": {"space_group": "Fm-3m", "cell": {"a": 4.148}, "sites": [["Cr", "4a", 0, 0, 0], ["N", "4b", 0.5, 0.5, 0.5]]}}, "measured": ["Measured at an unlisted temperature, in space group Fm-3m: a = 4.148 Å (Nolze et al., Mineralogical Magazine, 2006; COD 9016422). The relaxed volume is 5.9% larger. The relaxed crystal is less symmetric than the measured one: its cell's shape differs by strains of up to 2.0%, and its atoms are displaced by up to 0.10 Å. The measured crystal has half as many atoms in its primitive cell."], "notes_on_the_results": {"notes": ["Relaxed CrN: space group Pmmn, 4 atoms in the primitive cell, 9.45 Å³ per atom, 5.80 g/cm³", "The crystal began in space group Fm-3m with 2 atoms in the primitive cell, and lost some of that symmetry.", "Neighbours: Cr has 6 N (2 at 2.09, 2 at 2.12 and 2 at 2.14 Å) and 12 Cr at 2.89 to 3.10 Å [CrN₆ octahedron, angles 87 to 93°]. N has 6 Cr (2 at 2.09, 2 at 2.12 and 2 at 2.14 Å).", "Formation energy: −0.508 eV per atom, from antiferromagnetic bcc Cr (space group Im-3m) and N₂ molecules.", "Magnetism: antiferromagnetic, with no net moment. Spins are opposed in all of the Cr–Cr pairs at 2.89 Å and in all at 2.94 Å. The spins form (001) layers 1.3 to 1.7 Å apart, two up and two down. In the usual cubic axes of the undistorted crystal, they are (110) layers. The pairs that N bridges at over 140° are Cr–N–Cr at 4.22 Å (170°), all parallel; and Cr–N–Cr at 4.24 Å (179°), all opposed. The moments within atomic spheres, whose radii are about 0.4 of each atom's shortest bond and so grow with it, are Cr ±2.20 μB.", "This is the lowest state found from 17 collinear starts. On the structure relaxed from parallel spins, rougher runs with fewer k-points give the states these energies in meV per Cr, by the share of Cr–Cr pairs that are opposed: 2/3 at 3.02 Å and 1/3 at 4.27 Å, −213; 7/12 at 3.02 Å and half at 4.27 Å, −193; half at 3.02 Å and all at 4.27 Å, −189; this order (half at 3.02 Å and 2/3 at 4.27 Å), −184; parallel, 0. With each relaxed and with the full k-points, this state lies 247 meV per Cr below parallel spins. The order that is lowest in the list ends 27 meV per Cr above this one. The list leaves out further states, from −183 up.", "By our own fit to the orders' energies, the Cr–Cr pairs at 3.02 Å favour opposed spins, yet this order has half of them parallel. So a non-collinear order, which this search leaves out, is likely to be lower on the undistorted crystal, although this order's distortion can make up for that.", "Band gap (vdW-DF2): none, as the valence and conduction bands overlap, by at least 0.14 eV. The density of states at the Fermi level, averaged over about 0.1 eV, is 0.07 per eV per atom."]}, "run_times": {"this_calculation": ["VASP, vdW-DF2 single point, 27 runs: from 12 s (2 atoms, 2,000 k-points, light settings) to 12 min (8 atoms, 2,000 k-points, spin-polarised) on 16 vCPUs, summing to 41 min.", "The learned potential PET-OMat, finite-difference Hessian to precondition DFT's relaxation, 10 runs: from 7 s to 10 s (both of those: 8 atoms) on 4 vCPUs (AMD EPYC), summing to 83 s.", "VASP, vdW-DF2 relaxation, 10 runs (spin-polarised): from 79 s (2 atoms, 14×14×14 k-mesh, 4 steps) to 37 min (8 atoms, 2,000 k-points, 4 steps) on 16 vCPUs, summing to 85 min.", "VASP, vdW-DF2 single point with band energies (8 atoms, 2,000 k-points, bands at 1,075 k-points, spin-polarised): 26 min on 16 vCPUs (AMD EPYC).", "Together these used 40 vCPU-hours."]}}